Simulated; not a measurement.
{"material": "amorphous La₄₀Hf₃₃Al₂₇ oxide", "nominal_atomic_percent": {"Al": 10.13, "Hf": 12.38, "La": 15.01, "O": 62.48}, "how_its_cells_were_made": "The learned potential PET-MAD-S 1.6 cooled 6 melts of about 98 atoms (starting temperature 4200 to 4500 K) at 92 to 99 K/ps, with its pressure corrected to DFT's, to 45% of their starting temperature, and then to 300 K in a few ps. VASP, in r²SCAN+rVV10 without spin, then relaxed each glass's atoms and volume at 0 K. Springs kept the hot anions from pairing. So fast a quench leaves more disorder than a real glass has, and the composition may really crystallise or unmix.", "cell": "Number 4 of 6. One cell's values scatter about the glass's.", "atoms_in_the_cell": {"Al": 10, "Hf": 12, "La": 16, "O": 63}, "structure": {"method": "A learned potential's quench, last relaxed in r²SCAN+rVV10 by our DFT code.", "cubic_cell_side_angstrom": 11.287, "positions_angstrom": {"Al": [[6.94, 8.05, 9.12], [8.41, 5.2, 2.25], [0.37, 0.18, 2.14], [5.36, 1.68, 10.67], [6.5, 1.14, 6.37], [11.25, 5.87, 2.26], [7.41, 3.82, 4.8], [0.15, 4.84, 4.84], [5.09, 5.91, 2.54], [5.55, 9.61, 7.31]], "Hf": [[3.35, 0.18, 1.55], [7.82, 11.02, 9.49], [1.0, 3.91, 7.46], [8.38, 9.95, 6.01], [8.7, 2.23, 0.73], [6.86, 5.02, 10.91], [2.21, 10.95, 4.45], [3.44, 1.34, 7.71], [0.9, 7.41, 9.31], [10.53, 4.6, 10.39], [6.23, 6.69, 5.96], [8.68, 10.67, 2.0]], "La": [[0.2, 10.57, 7.25], [0.28, 1.08, 10.23], [5.88, 9.12, 0.38], [5.7, 2.06, 2.56], [3.94, 6.31, 8.96], [2.01, 3.56, 1.24], [10.35, 8.3, 4.04], [9.37, 2.31, 7.77], [3.1, 9.76, 9.35], [2.44, 8.11, 1.57], [2.56, 7.62, 5.52], [3.72, 3.85, 5.1], [9.81, 1.75, 4.24], [6.05, 3.68, 8.0], [9.36, 6.34, 7.32], [5.75, 9.2, 3.84]], "O": [[9.67, 2.63, 10.31], [7.8, 9.16, 10.2], [10.3, 1.46, 1.76], [2.32, 0.57, 9.2], [0.49, 0.63, 3.87], [7.84, 4.47, 9.29], [0.39, 4.39, 3.15], [10.86, 3.47, 5.8], [5.24, 10.94, 2.19], [0.87, 3.4, 10.53], [10.46, 4.4, 8.32], [9.59, 0.32, 6.23], [10.55, 10.06, 1.88], [6.68, 2.69, 0.21], [1.72, 5.06, 5.67], [4.66, 7.51, 1.82], [7.86, 1.26, 2.51], [7.27, 9.66, 7.82], [4.13, 1.86, 0.67], [10.58, 6.29, 5.32], [8.88, 4.45, 0.66], [5.81, 3.7, 4.17], [0.99, 9.37, 5.2], [8.52, 3.92, 3.45], [2.23, 0.4, 6.28], [5.99, 0.05, 10.46], [6.56, 6.92, 10.5], [8.51, 0.32, 0.1], [3.46, 9.33, 4.16], [8.85, 10.38, 4.04], [1.83, 10.32, 2.38], [1.62, 5.55, 8.59], [2.87, 3.23, 7.25], [7.57, 8.12, 5.19], [10.39, 6.59, 9.6], [1.51, 1.14, 1.05], [4.45, 10.87, 7.7], [0.65, 9.41, 9.34], [2.44, 7.45, 10.55], [0.95, 7.13, 3.05], [4.72, 2.15, 9.13], [7.15, 6.94, 7.8], [9.7, 0.17, 8.91], [7.46, 9.16, 2.02], [4.77, 5.43, 6.84], [5.13, 4.66, 10.01], [5.2, 6.49, 4.22], [0.43, 5.52, 0.63], [3.37, 1.18, 3.43], [6.4, 10.79, 5.71], [3.54, 9.87, 0.33], [7.55, 5.06, 6.01], [3.79, 4.69, 2.39], [0.38, 2.01, 7.97], [4.98, 8.31, 6.26], [5.2, 8.58, 8.94], [2.22, 7.98, 7.75], [7.19, 1.21, 8.03], [9.6, 6.43, 2.52], [6.68, 5.43, 1.8], [7.69, 2.29, 5.64], [5.01, 2.05, 6.34], [9.88, 8.79, 6.63]]}}, "density": {"method": "The volume that VASP's r²SCAN+rVV10 gave after the learned potential's quench.", "known_error": "It was 4% from the measured density (root mean square) in 45 oxide glasses and dense films.", "g_per_cm3": 6.51}, "thermal_conductivity": {"method": "Calculated by the harmonic theory of Allen and Feldman, in r²SCAN+rVV10 without spin, by our plane-wave PAW DFT code. That relaxed the cell's atoms again at its volume, to 0.003 eV/Å, and found its force constants by perturbation theory, at 500 eV and Γ. They were interpolated to 4×4×4 wavevectors, with the long-ranged forces of the Born charges. A mode's diffusivity sums its couplings to the others by the heat flux, and we gave that sum's delta function a Gaussian's standard deviation of 1 meV, which is four spacings of the lower half of the modes. The modes have Bose–Einstein statistics, and the structure is frozen at every temperature. Anharmonicity, the long free paths of sound waves, any electrons' heat and a film's interfaces are left out.", "known_error": "It usually reads low, and it failed its check on films. For about 55 bulk oxide glasses at room temperature, it gave a median 0.8 of the measured value, and 0.65 to 1.1 for eight in ten. About a quarter of those were measured as diffusivities, which we multiplied by our own heat capacities. For 19 oxide and nitride films the median was 0.8 too, but that range was 0.5 to 1.6, and it predicted the changes between one laboratory's films no better than assuming none. In–Zn and In–Ga–Zn oxides read 0.45 to 0.75, and no oxide of Hf or Zr could be checked. Other temperatures are nearly unchecked, and the cold values can be much lower still, as Si₃N₄'s was at 100 K.", "at_300_k_w_per_m_k": 0.74, "along_x_y_and_z_at_300_k_w_per_m_k": [0.732, 0.714, 0.773], "by_temperature_w_per_m_k": {"100 K": 0.375, "150 K": 0.516, "200 K": 0.618, "250 K": 0.69, "300 K": 0.74, "400 K": 0.802, "500 K": 0.836, "600 K": 0.856}}, "dielectric_response": {"method": "Perturbation theory in r²SCAN+rVV10 by our DFT code, on a shifted 2×2×2 mesh, with the ions' part from the harmonic modes at Γ. One soft mode can dominate that part in a cell.", "known_error": "These weren't themselves checked against measurements. In 356 oxide cells both constants were a median 2% above those of a method in VASP, whose static constant erred by about 25% against measured oxides. That one was 1.6 to 1.8 times too high for five of nine films with much La or Zr, and only 0.4 to 0.6 of the four highest measured constants, those of Nb₂O₅, SrTa₂O₆, LaLuO₃ and a bismuth borate.", "electronic_dielectric_constant": 3.87, "static_dielectric_constant": 22.2, "mean_born_charges_e": {"Al": 2.8, "Hf": 4.73, "La": 4.08, "O": -2.38}}, "run_times": ["r²SCAN+rVV10 relaxation, perturbation theory with a field and Allen–Feldman sums in our DFT code (101 atoms): 801 s on 16 vCPUs (AMD EPYC)."]}